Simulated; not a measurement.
{"formula": "Na3US4", "space_group": "Cmmm", "property": "refractive index and optical absorption", "method": {"name": "r²SCAN by independent particles, moved to HSE06's gap, without excitons, local fields, phonons or spin–orbit coupling", "program": "dft", "known_error": "We have no test on magnets, and in our tests on 54 other crystals with direct gaps over 1.2 eV, it missed the refractive index measured below the gap by 3% on average."}, "notes": ["Spin–orbit coupling, which is left out, splits a partly filled f shell, and may change the gap and this spectrum markedly.", "The onsets share the error of HSE06's gap. We have no test on such magnets, and in our tests on four magnetic dioxides of actinides HSE06 missed the measured gap by 0.3 eV on average.", "The remaining notes are on the crystal's structure and ground state.", "A partly filled 5f shell has several states in r²SCAN, and a calculation can end in one that is up to 0.1 eV per atom above the lowest, with another gap and another ranking of the magnetic orders.", "The ground state's moments on uranium are the spins alone, without the orbital moments that spin–orbit coupling brings. The real moments on uranium, and their order, may be quite different, or they may vanish.", "r²SCAN puts the filled 5f levels of uranium too high and the empty ones too low, so the real gap may be much wider than r²SCAN's.", "With spin–orbit coupling a gap in r²SCAN is usually too narrow, so it needn't be nearer the real one than the gap without.", "r²SCAN can choose the wrong magnetic order, or give one to a crystal that really has none."], "caution": "Some of these results are doubtful; see the notes after them.", "structure": {"cell": {"a": 8.026, "b": 11.157, "c": 4.047}, "sites": [["Na", "2a", 0, 0, 0], ["Na", "4f", 0.25, 0.25, 0.5], ["U", "2b", 0.5, 0, 0], ["S", "4h", 0.2749, 0, 0.5], ["S", "4i", 0, 0.2735, 0]], "relaxed_in": "r²SCAN", "starting_structure": "a calculated one, made by putting other elements into a structure from the Materials Project or the Crystallography Open Database and relaxing it with the learned potential PET-OMat"}, "values": {"refractive_index_at_long_wavelengths": 2.2, "electronic_permittivity": 4.83, "refractive_index_at_589_nm": 2.33, "refractive_index_at_589_nm_by_polarisation": {"along a": 2.14, "along b": 2.47, "along c": 2.36}, "birefringence_at_long_wavelengths": 0.27, "birefringence_at_589_nm": 0.336, "abbe_number": null, "onset_of_direct_absorption_at_1_per_μm_eV": 2.8, "onset_above_band_gap_eV": 0.5, "onset_of_direct_absorption_at_10_per_μm_eV": 3.32, "direct_absorption_at_589_nm_per_μm": 0, "efficiency_of_an_ideal_solar_cell_0.5_μm_thick_by_direct_absorption_percent": 5.8}, "ground_state": {"method": "r²SCAN", "program": "dft", "energy_above_hull_meV_per_atom": 27, "magnetic_order": "antiferromagnetic"}, "notes_on_the_results": {"notes": ["Every transition is moved up by 1.32 eV, which makes the least direct gap 2.40 eV, as in HSE06. The band gap in HSE06 is 2.30 eV, and without phonons nothing is absorbed between the two.", "The transition across r²SCAN's least direct gap is forbidden or nearly so: its Kane energy 2|p|²/m is under 0.01 eV. The first transition at that point whose mean Kane energy is 1 eV or more lies 2.79 eV higher.", "Direct absorption that is under 1 per μm, but can still matter in a thick piece, begins at the least direct gap of 2.40 eV.", "Some polarisation reaches 1 per μm at 2.77 eV, and at 3.00 eV all of them do, a spread of 0.23 eV. By axis, it is first reached at 3.00 eV along a, 2.77 eV along b and 3.00 eV along c.", "Up to 9 eV, the mean ε₂, smoothed by 0.1 eV, has peaks of 4.3 at 4.2 eV, 5.5 at 5.4 eV and 5.0 at 6.5 eV.", "The mean index rises by 0.1273 from 656 to 486 nm, for an Abbe number of 10.4, which doesn't count, since the crystal absorbs at or near those wavelengths.", "Sunlight (AM1.5G) offers 8.9 mA/cm² above the band gap of 2.30 eV, of which a film 500 nm thick on a mirror, with no reflection at its front, absorbs 3.2 by direct transitions. With only the radiative loss of a perfect absorber with that gap, a film's efficiency would be 5.8%. That is as uncertain as the absorption near the edge.", "The shift exceeds the gap that it corrects, so the strength of the absorption near the edge is uncertain. Where that absorption is strong, the index is uncertain too, even at long wavelengths. In a magnet one shift for all transitions is crude, and those within an ion's own shell, which colour many such crystals, are missing. With uranium, spin–orbit coupling could lower the edge by anything from almost nothing to about 1.2 eV, and no value from this spectrum is corrected for that. If p, d or f levels of uranium form a band edge, spin–orbit coupling mixes them, which can brighten a weak or forbidden transition, though not one that parity forbids, and can shrink the spread between polarisations. r²SCAN misplaces the f levels of uranium, so the transitions from or to them are unreliable.", "The remaining notes are on the crystal's structure and ground state.", "The crystal lies 27 meV per atom above another structure of this formula, one from Alexandria in space group P2/c."]}, "run_times": {"this_property": ["HSE06 single point with band energies, 3 runs (16 atoms, 3×3×3 k-mesh, spin-polarised): from 2.5 min to 8.4 min (both of those: bands at 6 k-points) on 16 vCPUs, summing to 15 min.", "PBEsol+U single point, 2 runs (16 atoms, 8 k-points, spin-polarised): 11 to 13 s each on 4 vCPUs (Intel Xeon).", "PBEsol+U search for the lowest filling of the orbitals (16 atoms, 8 k-points, spin-polarised, light settings): 16 s on 4 vCPUs (Intel Xeon).", "r²SCAN single point with independent-particle optics, 2 runs (16 atoms, 128 k-points, spin-polarised): 14 s (1 k-point for the optics, 48 empty bands) and 4.4 min (92 empty bands, k·p interpolation between the k-points) on 16 vCPUs (AMD EPYC).", "Together these used 5.2 vCPU-hours."]}}